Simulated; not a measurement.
{"formula": "K3Tl3ZrO8", "space_group": "R-3m", "property": "electric field gradients and quadrupole couplings", "method": {"name": "r²SCAN", "program": "dft", "known_error": "In our tests on 74 crystals, 83 quadrupole couplings of various elements lay typically 10% from the measured ones, and within 25% four times in five, though small ones can be far off."}, "notes": ["The gradients are for atoms at rest. Vzz is the tensor's principal value of largest size. A coupling is the size of eQVzz/h, for the isotope's tabulated quadrupole moment Q (Stone, IAEA, INDC(NDS)-0833, 2021). A site's number counts its element's sites in the structure's order.", "Spin–orbit coupling is left out, which can move the gradients at and beside Tl. In our tests it moved some heavy elements' by next to nothing, and Bi's in Bi₂Se₃ by over half.", "We haven't compared a gradient at Tl with measurement, so the known error doesn't cover it.", "The remaining notes are on the crystal's structure and ground state.", "The gap in r²SCAN is typically 20 to 30% too narrow, by our tests."], "structure": {"cell": {"a": 6.751, "c": 18.828}, "sites": [["K", "9d", 0.5, 0, 0.5], ["Tl", "9e", 0.5, 0, 0], ["Zr", "3a", 0, 0, 0], ["O", "6c", 0, 0, 0.2717], ["O", "18h", 0.1533, 0.8467, 0.0612]], "relaxed_in": "r²SCAN", "starting_structure": "a calculated one from the Alexandria database"}, "values": {"sites": {"K": {"Vzz_1e21_V_per_m2": -4.01, "asymmetry": 0.58, "Vzz_axis": "at 40° to its shortest bond (to O)", "isotope": "39K", "quadrupole_coupling_size_MHz": 5.84, "highest_NQR_line_MHz": 3.08}, "Tl": {"Vzz_1e21_V_per_m2": 14.4, "asymmetry": 0.13}, "Zr": {"Vzz_1e21_V_per_m2": 5.82, "asymmetry": 0.0, "isotope": "91Zr", "quadrupole_coupling_size_MHz": 24.8, "highest_NQR_line_MHz": 7.43}, "O1": {"Vzz_1e21_V_per_m2": -3.13, "asymmetry": 0.0, "isotope": "17O", "quadrupole_coupling_size_MHz": 1.94, "highest_NQR_line_MHz": 0.582}, "O2": {"Vzz_1e21_V_per_m2": -5.59, "asymmetry": 0.17, "isotope": "17O", "quadrupole_coupling_size_MHz": 3.46, "highest_NQR_line_MHz": 1.03}}}, "ground_state": {"method": "r²SCAN", "program": "dft", "energy_above_hull_meV_per_atom": 60, "magnetic_order": "none"}, "run_times": {"this_property": ["r²SCAN single point with electric field gradients (15 atoms, 196 k-points): 21 s on 4 vCPUs (Intel Xeon)."]}}